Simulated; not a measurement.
{"material": "amorphous SiO₂/largely crystalline HfO₂ with an oxide layer of 50% Mg and 50% Sm", "family": "dipole layers between amorphous silica and largely crystalline hafnia", "design": {"dopant": "Mg", "codopant": "Sm", "share": 50}, "added_cations_1e14_per_cm2": {"Mg": 3.63, "Sm": 3.63}, "method": "Learned potentials made this structure. NEP89 quenched the two films, and PET-MAD relaxed them, and then, with every mass set to 25 u, melted the middle of the stack at 5000 K, held it at 3200 K for 4.5 ps, cooled it to 1400 K in 9 ps and then to 100 K, and relaxed it. r²SCAN in our DFT code at 500 eV (PAW, Γ point, dipole correction) then relaxed it for up to 12 steps, towards 0.12 eV/Å. Atoms tagged 0 stayed where the potentials put them, and those tagged 2 moved as one body. The undoped stacks' and crystalline oxides' values were calculated beforehand in our DFT code, with the same PAW files. A threshold shift is the vacuum step of a blank, which is the same stack with a layer of HfO₂, less this stack's. The learned potential is poor for open 4f shells, so it melted Y in place of Sm, and only the DFT relaxation tells the two apart. There Sm is trivalent, with its 4f electrons held in the core, so their levels are left out of the gap.", "check_against_measurements": "This method missed its check: for six elements, differences between mean shifts were 0.32 V off, where 0.25 was allowed and predicting no change gives 0.44. That supports a large change's direction, and not its size. The other quantities are unchecked. No measured shift was compared for Sm.", "limits": "There is no silicon channel, gate metal or fixed charge, and the layer was put at the interface by hand. The potentials have no explicit long-range electrostatics. PET-MAD's energies favour large dipoles more than r²SCAN's do, so it probably exaggerates differences between layers. The slab's free faces can set its gap. The melt's height is fixed by an assumed volume for each oxide, which the added thickness mostly repeats.", "note": "This is one small glass. Its step scatters from glass to glass by 0.6 to 1.2 V, depending on the layer, so only the mean of many is a prediction. A state's shares are as our DFT code divides it among the atoms, and another division would give other shares.", "caution": "Some of these results are doubtful; see the notes after them.", "zero_of_the_shifts": "The blank only adds HfO₂ to HfO₂, which should shift nothing, yet its vacuum step lies 0.26 ± 0.05 V from that of the stack with no layer, for an unknown cause. So the zero of these shifts is unsure by about that much, and those from the blank were mostly more negative than the measured ones.", "threshold_shift_of_all_cells_V": {"mean": -0.436, "standard_error": 0.072, "cells": 128, "mean_from_the_stack_with_no_layer": -0.172}, "r2SCAN": {"vacuum_step_hafnia_less_silica_eV": -0.087, "slab_gap_eV": 3.974, "highest_filled_state_shares": {"O": 0.95, "Si": 0.0, "Hf": 0.04, "Mg": 0.01, "Sm": 0.0}, "lowest_empty_state_shares": {"O": 0.66, "Si": 0.19, "Hf": 0.02, "Mg": 0.03, "Sm": 0.1}, "threshold_shift_V": -1.553, "largest_force_left_eV_per_angstrom": 0.111, "dopants": {"Mg": {"effective_coordination_number": 3.88, "oxygen_bond_angstrom": 2.03, "share_of_its_oxygens_on_Si": 0.31, "share_of_its_oxygens_on_Hf": 0.75}, "Sm": {"effective_coordination_number": 4.95, "oxygen_bond_angstrom": 2.309, "share_of_its_oxygens_on_Si": 0.42, "share_of_its_oxygens_on_Hf": 0.74}}, "Si_O_Si_bridges": 44, "oxygens_on_one_Si": 8, "O_O_bonds": 0}, "HSE06_on_that_structure": {"vacuum_step_hafnia_less_silica_eV": -0.173, "slab_gap_eV": 4.941}, "structure_from_the_learned_potentials": {"cell_angstrom": [10.5, 10.5, 29.0], "elements": "O O Si O Si O Si O O O O Si O Si O O Si O O O O O O Si O O O O Si O O O Si Si Si O O Si O O Si O Si O O Si Si O O Si O Si Si O Si Si O O O O O O O O O O O Si O O Si Si O O Hf Hf O O O Hf Hf O O O O Hf Hf O Hf O Hf Hf O O O O O O O Hf Hf O O O O O O O O O Hf Hf O O O Hf Hf O O Hf O Hf O O O O Hf O Hf Hf O Hf Hf O O O O O Hf O Hf O O O Mg O O Mg O O Mg O Sm O Sm O Sm Sm O Mg O O", "tags": "000011001110110101010000001100001000010110110011101011110100011001001010111221221112122122212111212211112111122112121222212221112221122212121221111111111111111111", "positions_angstrom": [[2.664, 7.051, 7.64], [5.564, 3.476, 8.112], [6.219, 0.589, 7.142], [2.446, 10.055, 9.052], [4.162, 6.604, 13.387], [3.656, 0.062, 11.587], [6.163, 3.412, 6.611], [1.375, 8.033, 5.607], [5.866, 1.039, 10.519], [6.698, 6.644, 10.211], [0.388, 10.038, 10.434], [8.824, 4.387, 7.429], [5.314, 7.274, 12.419], [3.702, 3.761, 12.162], [7.292, 1.156, 8.254], [0.158, 6.838, 12.316], [5.41, 6.345, 6.118], [4.099, 7.041, 10.017], [6.736, 7.254, 5.808], [9.723, 3.459, 11.923], [0.376, 8.959, 7.859], [8.032, 5.595, 8.109], [9.531, 3.603, 8.67], [0.558, 3.048, 8.692], [3.46, 4.846, 8.69], [6.916, 9.828, 6.407], [4.293, 5.026, 12.956], [4.014, 2.451, 13.052], [0.179, 8.973, 6.261], [4.008, 6.889, 5.424], [3.392, 2.081, 8.712], [5.607, 4.732, 5.794], [1.216, 7.471, 13.41], [7.649, 8.38, 6.599], [3.836, 6.4, 8.567], [9.908, 4.815, 6.289], [5.872, 1.86, 6.145], [8.248, 2.746, 11.711], [5.21, 6.528, 7.716], [1.261, 7.662, 9.971], [0.708, 3.783, 11.349], [7.77, 8.082, 8.21], [5.452, 7.49, 10.817], [9.248, 6.962, 10.082], [9.162, 8.438, 5.962], [3.307, 0.58, 8.089], [7.922, 6.803, 9.176], [0.622, 5.132, 10.442], [2.037, 3.895, 12.244], [0.934, 4.253, 6.183], [2.687, 7.085, 12.879], [4.21, 3.451, 8.975], [7.23, 1.561, 9.862], [5.976, 10.297, 12.953], [1.063, 9.136, 9.301], [5.224, 10.352, 11.49], [0.987, 2.714, 5.562], [4.263, 3.542, 10.638], [1.383, 4.032, 7.713], [1.86, 5.415, 5.55], [4.829, 0.07, 7.838], [1.095, 2.679, 10.171], [8.481, 1.169, 10.979], [2.594, 0.757, 6.634], [7.766, 3.491, 6.63], [7.417, 3.151, 10.329], [0.278, 0.039, 5.754], [2.464, 6.873, 6.02], [5.711, 9.051, 10.609], [0.528, 1.597, 7.943], [0.206, 6.671, 10.707], [1.073, 1.298, 6.413], [0.855, 9.042, 13.465], [0.969, 7.073, 14.974], [3.961, 5.315, 19.401], [2.47, 8.768, 23.156], [0.999, 8.771, 21.762], [8.965, 9.871, 14.265], [8.97, 8.779, 21.555], [2.472, 1.766, 23.155], [9.204, 8.791, 19.336], [7.604, 10.073, 19.422], [7.44, 3.963, 19.679], [1.324, 0.02, 23.576], [3.809, 2.053, 17.383], [2.471, 5.264, 23.153], [10.388, 3.518, 22.04], [1.221, 2.066, 17.381], [7.724, 5.27, 23.14], [3.769, 7.017, 23.525], [5.134, 7.019, 22.05], [0.521, 1.733, 19.173], [3.768, 0.017, 23.531], [8.954, 7.623, 15.591], [4.394, 7.032, 14.906], [5.106, 6.957, 19.924], [8.971, 1.769, 21.558], [9.539, 5.502, 18.032], [1.002, 5.267, 21.757], [5.132, 0.018, 22.052], [10.442, 9.081, 15.508], [6.297, 1.568, 18.448], [6.657, 9.085, 17.138], [4.823, 3.466, 19.963], [3.716, 8.772, 21.57], [2.326, 3.966, 19.084], [2.424, 6.713, 19.19], [4.041, 5.162, 17.394], [1.651, 8.985, 16.81], [6.246, 8.77, 21.756], [5.135, 3.518, 22.049], [7.721, 0.358, 17.434], [10.459, 3.523, 19.951], [6.248, 1.767, 21.763], [10.322, 7.107, 19.946], [10.389, 7.019, 22.038], [0.734, 5.398, 19.058], [9.021, 7.022, 23.508], [6.578, 0.016, 23.574], [7.723, 8.77, 23.141], [8.974, 5.271, 21.555], [4.312, 1.632, 19.25], [1.324, 3.519, 23.576], [9.019, 0.021, 23.518], [3.72, 1.765, 21.569], [10.394, 10.45, 19.966], [2.277, 1.625, 14.067], [7.029, 0.609, 15.603], [7.726, 1.768, 23.146], [10.386, 0.021, 22.043], [3.768, 3.514, 23.525], [2.436, 0.376, 16.823], [7.684, 2.164, 19.802], [6.248, 5.27, 21.755], [6.579, 3.522, 23.571], [1.326, 7.016, 23.571], [9.43, 9.613, 17.394], [9.019, 3.52, 23.511], [5.955, 8.673, 19.002], [3.72, 5.265, 21.569], [2.581, 3.711, 16.977], [1.002, 1.77, 21.76], [6.58, 7.02, 23.569], [7.657, 7.501, 19.227], [2.922, 8.852, 19.624], [2.201, 3.275, 15.084], [3.667, 0.641, 15.162], [2.018, 0.732, 10.884], [1.364, 5.415, 17.039], [1.049, 1.308, 12.5], [10.1, 6.117, 16.275], [2.453, 0.473, 19.042], [3.034, 7.176, 16.724], [4.99, 10.344, 19.97], [9.94, 10.422, 12.421], [7.428, 2.622, 13.049], [5.788, 1.556, 14.157], [7.176, 8.864, 14.996], [9.059, 1.726, 18.405], [8.25, 5.665, 19.537], [1.029, 0.518, 15.317], [4.117, 8.644, 18.016]]}, "structure_after_r2SCAN": {"cell_angstrom": [10.5, 10.5, 29.0], "elements": "O O Si O Si O Si O O O O Si O Si O O Si O O O O O O Si O O O O Si O O O Si Si Si O O Si O O Si O Si O O Si Si O O Si O Si Si O Si Si O O O O O O O O O O O Si O O Si Si O O Hf Hf O O O Hf Hf O O O O Hf Hf O Hf O Hf Hf O O O O O O O Hf Hf O O O O O O O O O Hf Hf O O O Hf Hf O O Hf O Hf O O O O Hf O Hf Hf O Hf Hf O O O O O Hf O Hf O O O Mg O O Mg O O Mg O Sm O Sm O Sm Sm O Mg O O", "tags": "000011001110110101010000001100001000010110110011101011110100011001001010111221221112122122212111212211112111122112121222212221112221122212121221111111111111111111", "positions_angstrom": [[2.664, 7.051, 7.64], [5.564, 3.476, 8.112], [6.219, 0.589, 7.142], [2.446, 10.055, 9.052], [4.27, 6.636, 13.348], [3.656, 0.062, 11.509], [6.163, 3.412, 6.611], [1.375, 8.033, 5.607], [5.84, 1.102, 10.459], [6.719, 6.662, 10.191], [0.372, 10.048, 10.417], [8.824, 4.387, 7.429], [5.379, 7.315, 12.354], [3.708, 3.809, 12.135], [7.292, 1.156, 8.254], [0.259, 6.8, 12.28], [5.41, 6.345, 6.118], [4.11, 7.055, 10.005], [6.736, 7.254, 5.808], [9.737, 3.553, 11.838], [0.376, 8.959, 7.859], [8.032, 5.595, 8.109], [9.531, 3.603, 8.67], [0.558, 3.048, 8.692], [3.46, 4.846, 8.69], [6.916, 9.828, 6.407], [4.359, 5.047, 12.942], [3.956, 2.457, 12.964], [0.179, 8.973, 6.261], [4.008, 6.889, 5.424], [3.392, 2.081, 8.712], [5.607, 4.732, 5.794], [1.284, 7.503, 13.368], [7.649, 8.38, 6.599], [3.836, 6.4, 8.567], [9.908, 4.815, 6.289], [5.872, 1.86, 6.145], [8.267, 2.846, 11.626], [5.21, 6.528, 7.716], [1.297, 7.679, 9.943], [0.744, 3.836, 11.302], [7.77, 8.082, 8.21], [5.477, 7.533, 10.76], [9.28, 6.969, 10.068], [9.162, 8.438, 5.962], [3.307, 0.58, 8.089], [7.949, 6.807, 9.172], [0.655, 5.15, 10.339], [2.062, 4.034, 12.187], [0.934, 4.253, 6.183], [2.786, 7.142, 12.9], [4.21, 3.451, 8.975], [7.208, 1.635, 9.83], [6.003, 10.343, 12.843], [1.061, 9.152, 9.299], [5.225, 10.387, 11.41], [0.987, 2.714, 5.562], [4.289, 3.577, 10.622], [1.383, 4.032, 7.713], [1.86, 5.415, 5.55], [4.829, 0.07, 7.838], [1.123, 2.7, 10.155], [8.484, 1.274, 10.884], [2.594, 0.757, 6.634], [7.766, 3.491, 6.63], [7.375, 3.234, 10.278], [0.278, 0.039, 5.754], [2.464, 6.873, 6.02], [5.721, 9.092, 10.513], [0.528, 1.597, 7.943], [0.252, 6.677, 10.669], [1.073, 1.298, 6.413], [0.875, 9.056, 13.385], [1.041, 7.086, 14.924], [3.998, 5.312, 19.303], [2.509, 8.793, 23.044], [1.038, 8.796, 21.65], [8.958, 9.817, 14.292], [9.009, 8.804, 21.443], [2.511, 1.791, 23.043], [9.227, 8.793, 19.253], [7.634, 10.092, 19.331], [7.491, 3.955, 19.605], [1.363, 0.044, 23.464], [3.84, 2.045, 17.27], [2.51, 5.289, 23.041], [10.427, 3.542, 21.928], [1.242, 2.064, 17.294], [7.764, 5.294, 23.028], [3.808, 7.042, 23.414], [5.173, 7.043, 21.938], [0.549, 1.743, 19.091], [3.807, 0.042, 23.419], [9.001, 7.534, 15.534], [4.635, 7.082, 14.839], [5.131, 6.961, 19.806], [9.01, 1.793, 21.446], [9.559, 5.494, 17.965], [1.042, 5.292, 21.645], [5.171, 0.043, 21.94], [10.427, 9.039, 15.49], [6.328, 1.589, 18.333], [6.657, 9.074, 17.097], [4.879, 3.486, 19.847], [3.755, 8.797, 21.458], [2.368, 3.954, 19.003], [2.463, 6.7, 19.064], [4.089, 5.112, 17.293], [1.615, 9.004, 16.806], [6.285, 8.794, 21.644], [5.174, 3.542, 21.937], [7.74, 0.357, 17.351], [10.495, 3.539, 19.844], [6.287, 1.791, 21.651], [10.378, 7.136, 19.83], [10.428, 7.043, 21.926], [0.752, 5.396, 18.979], [9.06, 7.046, 23.396], [6.617, 0.041, 23.462], [7.762, 8.794, 23.029], [9.013, 5.295, 21.443], [4.349, 1.661, 19.148], [1.363, 3.543, 23.464], [9.058, 0.046, 23.406], [3.759, 1.79, 21.457], [10.44, 10.449, 19.853], [2.272, 1.611, 14.035], [7.037, 0.545, 15.532], [7.765, 1.792, 23.034], [10.425, 0.046, 21.931], [3.807, 3.539, 23.413], [2.45, 0.367, 16.767], [7.707, 2.158, 19.714], [6.287, 5.294, 21.643], [6.618, 3.547, 23.459], [1.366, 7.04, 23.459], [9.425, 9.594, 17.295], [9.058, 3.545, 23.399], [5.972, 8.7, 18.955], [3.759, 5.289, 21.457], [2.604, 3.696, 16.908], [1.041, 1.794, 21.649], [6.619, 7.045, 23.457], [7.681, 7.514, 19.162], [2.903, 8.873, 19.546], [2.238, 3.278, 15.005], [3.665, 0.6, 15.086], [2.005, 0.734, 10.874], [1.378, 5.374, 16.951], [1.054, 1.412, 12.442], [10.122, 6.04, 16.187], [2.483, 0.519, 18.967], [3.061, 7.174, 16.635], [5.036, 10.391, 19.873], [9.861, 10.522, 12.441], [7.504, 2.696, 12.992], [5.803, 1.623, 14.137], [7.096, 8.707, 14.95], [9.09, 1.718, 18.314], [8.255, 5.672, 19.452], [1.03, 0.509, 15.248], [4.116, 8.718, 17.957]]}, "notes_on_the_results": {"known_limit": "Where our DFT code holds a lanthanide's 4f shell in the core, it uses pslibrary's PAW files with an added f projector. That projector was set by agreement with VASP, so a repeat in VASP isn't wholly independent. "}, "run_times": ["melt and quench of 2 cells with the learned potential PET-MAD, 64 runs (162 atoms): 2,073 to 5,385 s each on 4 vCPUs (AMD EPYC, Intel Xeon).", "r²SCAN relaxation in our DFT code, 128 runs (162 atoms): 126 to 837 s each on 16 vCPUs (AMD EPYC, Intel Xeon).", "HSE06 single point in our DFT code, 4 runs (162 atoms): 454 to 574 s each on 16 vCPUs (AMD EPYC)."]}